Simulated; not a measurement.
{"formula": "C8H20N14Ni", "space_group": "P-1", "property": "magnetic ground state among collinear orders", "method": {"name": "r²SCAN+rVV10", "program": "dft", "known_error": "On insulators without a U in our tests, it told rightly whether a magnet has a net moment or is an antiferromagnet in 124 of 135, missed measured ordered moments by 0.4 μB on average, and gave an order to 9 of 22 that really have none. Its competing phases and elements may have used any of our builds. Put on one zero, their energies agreed within 0.13 meV per atom in nine of ten, but about one magnetic run in fifty ended in another state."}, "notes": ["The moments are spins alone, and a site's is that within a sphere whose radius is about 0.4 of its atom's shortest bond.", "A label such as N2 counts that element's sites, in the structure's order.", "Without a U, the gap in r²SCAN+rVV10 of a compound with moments on an open d shell can be several times too narrow."], "caution": "Some of these results are doubtful; see the notes after them.", "values": {"magnetic_order": "ferromagnetic", "kind_of_order_is_decided_in_this_method": false, "net_moment_μB_per_formula_unit": 2.0, "magnetisation_T": 0.068, "site_moments_μB": {"Ni": 1.61, "N2": 0.04}, "list_of_orders": [{"order": "spins opposed in none of the Ni–Ni pairs at 6.69 Å, all at 7.99 Å and none at 8.06 Å", "energy_meV_per_magnetic_atom": -0.3}, {"order": "spins opposed in none of the Ni–Ni pairs at 6.69 Å, all at 7.99 Å and all at 8.06 Å", "energy_meV_per_magnetic_atom": -0.3}, {"order": "spins opposed in all of the Ni–Ni pairs at 6.69 Å, all at 7.99 Å and none at 8.06 Å", "energy_meV_per_magnetic_atom": -0.3}, {"order": "spins opposed in none of the Ni–Ni pairs at 6.69 Å, none at 7.99 Å and all at 8.06 Å", "energy_meV_per_magnetic_atom": -0.1}, {"order": "parallel spins", "energy_meV_per_magnetic_atom": 0}]}, "structure": {"cell": {"a": 6.69, "b": 8.062, "c": 8.139, "alpha": 114.18, "beta": 113.6, "gamma": 97.9}, "sites": [["Ni", "1a", 0, 0, 0], ["C", "2i", 0.0583, 0.2373, 0.4855], ["C", "2i", 0.1917, 0.8943, 0.6857], ["C", "2i", 0.1784, 0.3663, 0.4339], ["C", "2i", 0.3478, 0.6306, 0.0959], ["N", "2i", 0.1694, 0.7845, 0.2272], ["N", "2i", 0.1802, 0.8309, 0.0902], ["N", "2i", 0.2003, 0.0525, 0.8673], ["N", "2i", 0.2505, 0.2582, 0.2847], ["N", "2i", 0.2734, 0.6578, 0.2328], ["N", "2i", 0.2921, 0.7374, 0.006], ["N", "2i", 0.4617, 0.5013, 0.06], ["H", "2i", 0.0561, 0.3303, 0.6266], ["H", "2i", 0.0599, 0.4279, 0.3626], ["H", "2i", 0.1328, 0.1423, 0.8216], ["H", "2i", 0.1608, 0.1495, 0.5224], ["H", "2i", 0.2808, 0.9542, 0.6239], ["H", "2i", 0.2843, 0.8088, 0.7386], ["H", "2i", 0.3117, 0.3507, 0.2456], ["H", "2i", 0.3297, 0.4872, 0.5786], ["H", "2i", 0.3717, 0.1349, 0.9773], ["H", "2i", 0.3886, 0.2261, 0.3602]], "relaxed_in": "r²SCAN+rVV10", "starting_structure": "a measured one from the Crystallography Open Database"}, "ground_state": {"method": "r²SCAN+rVV10", "program": "dft", "energy_above_hull_meV_per_atom": 190}, "notes_on_the_results": {"notes": ["By their coarse meshes of k-points, the list's energies can be several meV off.", "The lowest orders that were compared lie within 1 meV per magnetic atom of each other, so in this method the crystal would order only below about 10 K, if at all, unless other pairs of spins couple more strongly.", "Its volume ends 7% smaller than in the measured structure from which it began. The calculation leaves out thermal and zero-point expansion.", "The magnetic order is undecided, since the lowest states are too close to rank with confidence. One of them has opposed spins and no net moment, and the values are for another.", "No state is clearly lower than this one, of those found from nine collinear starts. The list's distances and energies, per Ni, are from rougher runs with fewer k-points, on the structure relaxed from parallel spins. With the full k-points, and relaxed only where that promised a gain, the best other state lies 0.3 meV per Ni lower. That is so slight that parallel spins are shown by convention. The gap depends on the order: in r²SCAN+rVV10 and on the same k-points, another state, with opposed spins and no net moment, has a gap that is 0.08 eV wider. The list leaves out further states, from −0.1 up.", "Removing the spin costs 1.6 eV with no atom moved, so that wasn't relaxed."]}}